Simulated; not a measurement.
{"formula": "Sr6ZrO8", "space_group": "Fm-3m", "property": "band gap", "method": {"name": "HSE06, without phonons or spin–orbit coupling, but for the values that name the coupling", "program": "dft"}, "values": {"band_gap_eV": 5.3, "gap_type": "indirect, but nearly direct", "valence_top_at": "X", "conduction_bottom_at": "Γ", "least_direct_gap_eV": 5.32, "least_direct_gap_at": "Γ", "band_gap_with_spin_orbit_eV": 5.29}, "structure": {"cell": {"a": 10.145}, "sites": [["Sr", "24d", 0, 0.25, 0.25], ["Zr", "4a", 0, 0, 0], ["O", "8c", 0.25, 0.25, 0.25], ["O", "24e", 0.211, 0, 0]], "relaxed_in": "r²SCAN", "starting_structure": "a calculated one from the Alexandria database"}, "ground_state": {"method": "r²SCAN", "program": "dft", "energy_above_hull_meV_per_atom": 19, "band_gap_eV": 4.33, "magnetic_order": "none"}, "notes_on_the_results": {"notes": ["The gap with spin–orbit coupling is HSE06's, less the 0.01 eV that the coupling takes from the gap in r²SCAN on this structure."], "on_the_method": {"known_error": "In our tests on crystals other than halides to which it gave 4 to 6 eV, HSE06 missed 14 measured band gaps by 0.4 eV on average, nearly always too narrow, and 28 edges of absorption by as much, either way."}}, "run_times": {"this_property": ["HSE06 single point with band energies (15 atoms, 3×3×3 k-mesh, bands at 1 k-point): 18 s on 16 vCPUs (AMD EPYC).", "r²SCAN+SOC single point with band energies (15 atoms, 4×4×4 k-mesh, with a search for the band edges): 40 s on 16 vCPUs (AMD EPYC).", "Together these used 15 vCPU-minutes.", "Of these, the runs added for a study of the band edges with spin–orbit coupling used 11 vCPU-minutes."]}}